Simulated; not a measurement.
{"material": "amorphous SiO₂/largely crystalline HfO₂ with an oxide layer of 75% Al and 25% V", "family": "dipole layers between amorphous silica and largely crystalline hafnia", "design": {"dopant": "V", "codopant": "Al", "share": 75}, "added_cations_1e14_per_cm2": {"Al": 5.44, "V": 1.81}, "method": "Learned potentials made this structure. NEP89 quenched the two films, and PET-MAD relaxed them, and then, with every mass set to 25 u, melted the middle of the stack at 5000 K, held it at 3200 K for 4.5 ps, cooled it to 1400 K in 9 ps and then to 100 K, and relaxed it. r²SCAN at 500 eV (PAW, Γ point, dipole correction) then relaxed it for up to 12 steps, towards 0.12 eV/Å. Atoms tagged 0 stayed where the potentials put them, and those tagged 2 moved as one body. The undoped stacks' and crystalline oxides' values were calculated beforehand in the DFT code, with the same PAW files. A threshold shift is the vacuum step of a blank, which is the same stack with a layer of HfO₂, less this stack's.", "check_against_measurements": "This method missed its check: for six elements, differences between mean shifts were 0.32 V off, where 0.25 was allowed and predicting no change gives 0.44. That supports a large change's direction, and not its size. The other quantities are unchecked. Measured with Al alone, in other stacks: +40 mV for each 10¹⁴/cm² (Suarez-Segovia et al., IEEE Electron Device Letters), and +0.12 V for 0.56 nm of its oxide (Zheng et al., IEEE Transactions on Electron Devices, 2022). No measured shift was compared for V.", "limits": "There is no silicon channel, gate metal or fixed charge, and the layer was put at the interface by hand. The potentials have no explicit long-range electrostatics. PET-MAD's energies favour large dipoles more than r²SCAN's do, so it probably exaggerates differences between layers. The slab's free faces can set its gap. The melt's height is fixed by an assumed volume for each oxide, which the added thickness mostly repeats.", "note": "This is one small glass. Its step scatters from glass to glass by 0.6 to 1.2 V, depending on the layer, so only the mean of many is a prediction. A state's shares are as the DFT code divides it among the atoms, and another division would give other shares.", "zero_of_the_shifts": "The blank only adds HfO₂ to HfO₂, which should shift nothing, yet its vacuum step lies 0.26 ± 0.05 V from that of the stack with no layer, for an unknown cause. So the zero of these shifts is unsure by about that much, and those from the blank were mostly more negative than the measured ones.", "threshold_shift_of_all_cells_V": {"mean": 0.284, "standard_error": 0.077, "cells": 127, "mean_from_the_stack_with_no_layer": 0.555}, "r2SCAN": {"vacuum_step_hafnia_less_silica_eV": -1.225, "slab_gap_eV": 2.098, "highest_filled_state_shares": {"O": 0.94, "Si": 0.01, "Hf": 0.04, "Al": 0.01, "V": 0.0}, "lowest_empty_state_shares": {"O": 0.27, "Si": 0.0, "Hf": 0.03, "Al": 0.01, "V": 0.69}, "threshold_shift_V": -0.415, "largest_force_left_eV_per_angstrom": 0.06, "dopants": {"Al": {"effective_coordination_number": 3.98, "oxygen_bond_angstrom": 1.772, "share_of_its_oxygens_on_Si": 0.26, "share_of_its_oxygens_on_Hf": 0.61}, "V": {"effective_coordination_number": 3.93, "oxygen_bond_angstrom": 1.702, "share_of_its_oxygens_on_Si": 0.12, "share_of_its_oxygens_on_Hf": 0.5}}, "Si_O_Si_bridges": 43, "oxygens_on_one_Si": 9, "O_O_bonds": 0}, "HSE06_on_that_structure": {"vacuum_step_hafnia_less_silica_eV": -1.308, "slab_gap_eV": 3.315}, "structure_from_the_learned_potentials": {"cell_angstrom": [10.5, 10.5, 29.0], "elements": "O O Si O Si O Si O O O O Si O Si O O Si O O O O O O Si O O O O Si O O O Si Si Si O O Si O O Si O Si O O Si Si O O Si O Si Si O Si Si O O O O O O O O O O O Si O O Si Si O O Hf Hf O O O Hf Hf O O O O Hf Hf O Hf O Hf Hf O O O O O O O Hf Hf O O O O O O O O O Hf Hf O O O Hf Hf O O Hf O Hf O O O O Hf O Hf Hf O Hf Hf O O O O O Hf O Hf O O O O O Al V O O O O O Al Al Al O O O O Al O O O V Al", "tags": "0000110011101101010100000011000010000101101100111010111101000110010010101112212211121221222121112122111121111221121212222122211122211222121212211111111111111111111111", "positions_angstrom": [[2.664, 7.051, 7.549], [5.564, 3.476, 8.02], [6.219, 0.589, 7.05], [2.446, 10.055, 8.96], [4.27, 4.082, 11.853], [7.385, 3.201, 16.136], [6.163, 3.412, 6.52], [1.375, 8.033, 5.516], [9.091, 9.331, 12.299], [6.62, 6.71, 10.147], [10.433, 7.189, 12.376], [8.824, 4.387, 7.338], [4.921, 5.566, 11.887], [7.269, 0.97, 9.757], [7.292, 1.156, 8.162], [0.657, 5.34, 10.753], [5.41, 6.345, 6.026], [4.051, 7.09, 9.894], [6.736, 7.254, 5.717], [0.266, 10.184, 10.272], [0.376, 8.959, 7.768], [8.032, 5.595, 8.018], [9.531, 3.603, 8.578], [0.558, 3.048, 8.6], [3.46, 4.846, 8.599], [6.916, 9.828, 6.316], [4.926, 3.096, 12.909], [8.277, 10.332, 10.097], [0.179, 8.973, 6.169], [4.008, 6.889, 5.332], [3.392, 2.081, 8.621], [5.607, 4.732, 5.703], [1.162, 3.962, 11.41], [7.649, 8.38, 6.508], [3.836, 6.4, 8.476], [9.908, 4.815, 6.197], [5.872, 1.86, 6.053], [9.291, 8.009, 13.224], [5.21, 6.528, 7.625], [1.164, 7.82, 10.021], [10.301, 1.949, 13.186], [7.77, 8.082, 8.118], [5.235, 6.89, 11.013], [9.207, 6.934, 10.004], [9.162, 8.438, 5.87], [3.307, 0.58, 7.998], [7.87, 6.805, 9.119], [6.845, 1.534, 13.993], [0.24, 3.429, 12.638], [0.934, 4.253, 6.092], [2.652, 4.154, 11.979], [4.21, 3.451, 8.884], [9.485, 10.403, 11.214], [7.383, 0.636, 16.6], [1.066, 9.234, 9.227], [4.778, 9.127, 13.253], [0.987, 2.714, 5.47], [4.616, 3.442, 10.411], [1.383, 4.032, 7.621], [1.86, 5.415, 5.459], [4.829, 0.07, 7.746], [1.098, 2.942, 10.114], [6.486, 1.653, 10.896], [2.594, 0.757, 6.543], [7.766, 3.491, 6.538], [9.39, 1.942, 14.554], [0.278, 0.039, 5.663], [2.464, 6.873, 5.929], [5.168, 8.142, 11.984], [0.528, 1.597, 7.852], [0.113, 6.847, 10.81], [1.073, 1.298, 6.322], [0.421, 6.723, 16.311], [2.891, 5.582, 15.18], [8.636, 5.092, 19.55], [2.528, 8.745, 23.247], [1.058, 8.748, 21.853], [4.801, 8.83, 18.072], [9.029, 8.756, 21.646], [2.53, 1.743, 23.246], [8.799, 8.743, 19.535], [10.127, 3.43, 20.04], [7.703, 6.959, 19.773], [1.383, 10.496, 23.668], [0.091, 1.556, 18.172], [2.529, 5.241, 23.244], [10.446, 3.494, 22.131], [4.999, 3.654, 19.611], [7.783, 5.246, 23.231], [3.827, 6.994, 23.617], [5.192, 6.995, 22.141], [3.616, 1.924, 19.497], [3.826, 10.494, 23.622], [7.783, 3.049, 19.129], [1.78, 8.782, 18.316], [2.444, 0.294, 19.378], [9.029, 1.745, 21.649], [7.686, 0.21, 19.551], [1.061, 5.244, 21.848], [5.19, 10.495, 22.144], [3.506, 5.333, 19.478], [4.935, 0.1, 19.981], [5.064, 1.648, 17.79], [2.402, 3.598, 19.822], [3.775, 8.749, 21.661], [4.56, 6.017, 17.533], [2.442, 6.986, 19.819], [0.788, 3.74, 16.24], [3.243, 9.001, 13.806], [6.304, 8.746, 21.848], [5.193, 3.494, 22.141], [0.929, 3.47, 18.19], [10.046, 5.195, 18.267], [6.307, 1.743, 21.854], [10.181, 7.11, 20.062], [10.448, 6.996, 22.13], [3.4, 8.878, 19.527], [9.08, 6.998, 23.599], [6.636, 10.493, 23.666], [7.782, 8.747, 23.233], [9.032, 5.247, 21.646], [6.242, 7.128, 18.322], [1.382, 3.495, 23.668], [9.078, 10.498, 23.609], [3.779, 1.742, 21.66], [2.653, 2.36, 17.7], [2.211, 10.478, 14.665], [3.661, 1.17, 15.136], [7.784, 1.744, 23.237], [10.444, 10.498, 22.134], [3.827, 3.491, 23.617], [6.16, 10.402, 18.256], [9.171, 1.588, 19.595], [6.307, 5.246, 21.847], [6.637, 3.499, 23.662], [1.385, 6.993, 23.662], [4.993, 6.904, 19.964], [9.077, 3.497, 23.602], [0.83, 7.009, 18.413], [3.778, 5.241, 21.66], [6.324, 3.454, 17.866], [1.06, 1.746, 21.852], [6.638, 6.997, 23.66], [10.228, 10.306, 19.972], [4.721, 3.701, 16.283], [1.066, 0.999, 13.418], [1.129, 10.49, 18.119], [7.8, 1.752, 15.34], [2.088, 5.338, 17.861], [7.935, 7.164, 13.361], [5.8, 8.751, 14.453], [1.374, 10.418, 16.387], [7.718, 7.222, 16.195], [6.83, 7.377, 14.686], [5.726, 1.593, 12.601], [9.425, 7.731, 16.182], [9.797, 8.4, 17.812], [9.78, 8.519, 14.668], [9.444, 1.362, 11.9], [7.032, 5.249, 18.14], [1.388, 5.32, 16.077], [7.294, 8.787, 18.141], [5.599, 6.03, 14.954], [4.928, 0.102, 12.627], [4.406, 5.395, 15.899], [3.854, 2.152, 16.473]]}, "structure_after_r2SCAN": {"cell_angstrom": [10.5, 10.5, 29.0], "elements": "O O Si O Si O Si O O O O Si O Si O O Si O O O O O O Si O O O O Si O O O Si Si Si O O Si O O Si O Si O O Si Si O O Si O Si Si O Si Si O O O O O O O O O O O Si O O Si Si O O Hf Hf O O O Hf Hf O O O O Hf Hf O Hf O Hf Hf O O O O O O O Hf Hf O O O O O O O O O Hf Hf O O O Hf Hf O O Hf O Hf O O O O Hf O Hf Hf O Hf Hf O O O O O Hf O Hf O O O O O Al V O O O O O Al Al Al O O O O Al O O O V Al", "tags": "0000110011101101010100000011000010000101101100111010111101000110010010101112212211121221222121112122111121111221121212222122211122211222121212211111111111111111111111", "positions_angstrom": [[2.664, 7.051, 7.549], [5.564, 3.476, 8.02], [6.219, 0.589, 7.05], [2.446, 10.055, 8.96], [4.371, 4.066, 11.83], [8.003, 3.298, 15.994], [6.163, 3.412, 6.52], [1.375, 8.033, 5.516], [9.036, 9.284, 12.232], [6.723, 6.654, 10.133], [10.756, 7.362, 12.192], [8.824, 4.387, 7.338], [5.044, 5.532, 11.858], [7.388, 1.075, 9.75], [7.292, 1.156, 8.162], [0.678, 5.29, 10.712], [5.41, 6.345, 6.026], [4.13, 7.066, 9.9], [6.736, 7.254, 5.717], [0.356, 9.964, 10.335], [0.376, 8.959, 7.768], [8.032, 5.595, 8.018], [9.531, 3.603, 8.578], [0.558, 3.048, 8.6], [3.46, 4.846, 8.599], [6.916, 9.828, 6.316], [5.015, 3.079, 12.892], [8.429, 10.459, 10.046], [0.179, 8.973, 6.169], [4.008, 6.889, 5.332], [3.392, 2.081, 8.621], [5.607, 4.732, 5.703], [1.274, 3.953, 11.365], [7.649, 8.38, 6.508], [3.836, 6.4, 8.476], [9.908, 4.815, 6.197], [5.872, 1.86, 6.053], [9.582, 8.024, 13.098], [5.21, 6.528, 7.625], [1.337, 7.676, 9.816], [10.677, 1.865, 13.104], [7.77, 8.082, 8.118], [5.345, 6.853, 10.984], [9.315, 6.956, 9.942], [9.162, 8.438, 5.87], [3.307, 0.58, 7.998], [7.944, 6.808, 9.104], [7.22, 1.737, 13.877], [0.428, 3.398, 12.623], [0.934, 4.253, 6.092], [2.757, 4.206, 11.916], [4.21, 3.451, 8.884], [9.581, 10.351, 11.203], [7.862, 0.69, 16.409], [1.135, 9.15, 9.186], [5.194, 9.11, 13.224], [0.987, 2.714, 5.47], [4.666, 3.401, 10.394], [1.383, 4.032, 7.621], [1.86, 5.415, 5.459], [4.829, 0.07, 7.746], [1.155, 2.92, 10.09], [6.713, 1.827, 10.906], [2.594, 0.757, 6.543], [7.766, 3.491, 6.538], [9.864, 1.801, 14.521], [0.278, 0.039, 5.663], [2.464, 6.873, 5.929], [5.403, 8.103, 11.946], [0.528, 1.597, 7.852], [0.257, 6.828, 10.679], [1.073, 1.298, 6.322], [0.975, 6.788, 16.031], [3.455, 5.583, 14.92], [9.259, 5.161, 19.313], [3.189, 8.824, 22.992], [1.718, 8.827, 21.598], [5.408, 8.894, 17.819], [9.689, 8.835, 21.391], [3.191, 1.822, 22.991], [9.412, 8.809, 19.299], [10.743, 3.522, 19.789], [8.332, 7.034, 19.522], [2.043, 10.576, 23.412], [0.682, 1.667, 17.948], [3.19, 5.32, 22.989], [11.106, 3.574, 21.876], [5.616, 3.709, 19.424], [8.443, 5.326, 22.976], [4.488, 7.073, 23.362], [5.853, 7.075, 21.886], [4.205, 1.997, 19.271], [4.487, 10.574, 23.367], [8.385, 3.101, 18.901], [2.401, 8.843, 18.111], [3.062, 0.356, 19.184], [9.69, 1.825, 21.394], [8.323, 0.274, 19.339], [1.722, 5.323, 21.593], [5.851, 10.574, 21.889], [4.124, 5.412, 19.24], [5.554, 0.152, 19.761], [5.633, 1.704, 17.601], [3.011, 3.693, 19.586], [4.435, 8.828, 21.406], [5.176, 6.048, 17.294], [3.05, 7.03, 19.584], [1.345, 3.802, 15.993], [3.688, 9.004, 13.839], [6.965, 8.826, 21.593], [5.854, 3.574, 21.886], [1.526, 3.548, 17.937], [10.638, 5.286, 18.009], [6.967, 1.823, 21.599], [10.822, 7.184, 19.815], [11.108, 7.075, 21.875], [4.034, 8.92, 19.288], [9.74, 7.078, 23.344], [7.297, 10.573, 23.411], [8.442, 8.826, 22.978], [9.693, 5.327, 21.391], [6.889, 7.194, 18.053], [2.043, 3.575, 23.413], [9.738, 10.578, 23.354], [4.439, 1.822, 21.405], [3.243, 2.443, 17.482], [2.657, 10.538, 14.562], [4.166, 1.18, 14.957], [8.445, 1.824, 22.982], [11.105, 10.578, 21.879], [4.487, 3.57, 23.362], [6.751, 10.456, 18.067], [9.768, 1.683, 19.349], [6.967, 5.326, 21.592], [7.298, 3.578, 23.407], [2.045, 7.072, 23.407], [5.607, 6.995, 19.71], [9.738, 3.576, 23.347], [1.448, 7.078, 18.156], [4.439, 5.321, 21.406], [6.892, 3.528, 17.694], [1.721, 1.826, 21.597], [7.299, 7.077, 23.406], [10.904, 10.364, 19.644], [5.3, 3.711, 16.066], [1.505, 0.992, 13.24], [1.653, 10.533, 18.026], [8.252, 1.826, 15.188], [2.693, 5.418, 17.577], [8.386, 6.985, 13.292], [6.282, 8.694, 14.352], [1.837, 10.475, 16.272], [8.21, 7.209, 16.093], [7.3, 7.319, 14.581], [5.975, 1.664, 12.605], [9.942, 7.739, 15.994], [10.389, 8.43, 17.578], [10.123, 8.592, 14.497], [9.724, 1.28, 11.907], [7.627, 5.294, 17.974], [1.942, 5.38, 15.815], [7.91, 8.874, 17.93], [6.148, 5.938, 14.714], [5.395, 0.072, 12.579], [4.947, 5.384, 15.684], [4.436, 2.171, 16.272]]}, "run_times": ["melt and quench of 2 cells with the learned potential PET-MAD, 64 runs (166 atoms): 2,394 to 5,449 s each on 4 vCPUs (AMD EPYC, Intel Xeon).", "r²SCAN relaxation, 128 runs (166 atoms): 111 to 646 s each on 16 vCPUs (AMD EPYC, Intel Xeon).", "HSE06 single point, 4 runs (166 atoms): 408 to 1,117 s each on 16 vCPUs (AMD EPYC, Intel Xeon)."]}